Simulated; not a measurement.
{"formula": "La2Pt", "space_group": "C2/m", "property": "orbital make-up of the electronic states", "method": {"name": "r²SCAN, with Löwdin's projections of the states", "program": "our DFT code", "known_error": "In our tests on 61 crystals, our DFT code and VASP agreed within 0.05 eV on a centre and 1 point on a share nine times in ten, but another choice of orbitals often changes a share by 10 to 60% of itself, and typically moves a centre by 0.1 eV, or by 0.3 for an early metal's d and 0.7 for a metal's p."}, "notes": ["Our DFT code projects the states on free atoms' orbitals, made orthogonal by Löwdin's method, and our own script averages over energy, so counts and shares are approximate.", "A shell's centre is the mean energy of the middle 80% of its filled states, over all its element's atoms, and its marks are the means around their 10% and 90% points. Its count includes its share of the bonds, so a formally empty shell has one too.", "Energies are from the Fermi level, and states are counted down to −12 eV, or −17 for La 5d. A shell may have gaps between its marks, so its centre is a mean and needn't be a level. Weight in a distant band can pull a mark far out, and the centre too.", "Densities of states are of both spins, and are converged to about 5%, except beside narrow peaks and in dips. Those at the Fermi level are averaged over about 0.1 eV, so beside a steep edge they take in its tail.", "The rest of the states lies in shells that aren't named, such as most elements' outer s, or in no orbital, as between the atoms. Most metals' empty p shells aren't projected on, so their neighbours' counts and shares take in part of that weight.", "The d shell of La is wide enough to take in part of the neighbours' states, so its weight in the filled states and at the Fermi level can be too high.", "The f shell of La is empty in the free atom, so its count is mixed in from other states, and its weight in the filled states and at the Fermi level depends much on the projection.", "These states are calculated without spin–orbit coupling, which would split Pt 5d.", "The remaining notes are on the crystal's structure and ground state.", "r²SCAN can give a metal moments that are too large, or that the real one lacks, and can choose the wrong order."], "caution": "The crystal's structure or ground state is in some doubt; see the notes after the results.", "values": {"filled_shells": {"La 5d": {"electrons_per_atom": 2.1, "centre_eV": -1.79, "lower_mark_eV": -4.2, "upper_mark_eV": -0.2}, "La 4f": {"electrons_per_atom": 0.1, "centre_eV": -2.01, "lower_mark_eV": -4.0, "upper_mark_eV": -0.2}, "Pt 5d": {"electrons_per_atom": 8.9, "centre_eV": -3.58, "lower_mark_eV": -4.2, "upper_mark_eV": -2.9}}, "states_at_the_fermi_level_per_eV_per_atom": 0.86, "mean_states_per_eV_per_atom_in_ranges_from_the_fermi_level": {"−1.5 to 0 eV": 0.8, "−0.3 to 0 eV": 0.93, "0 to 0.3 eV": 0.83, "0 to 1.5 eV": 1.37}, "shares_at_the_fermi_level_percent": {"La 5d": 70, "La 4f": 8, "Pt 5d": 5, "the rest": 17}, "states_at_the_fermi_level_per_eV_per_atom_of_its_element": {"La 5d": 0.91, "La 4f": 0.099, "Pt 5d": 0.13}}, "structure": {"cell": {"a": 13.177, "b": 3.998, "c": 8.711, "beta": 126.26}, "sites": [["La", "4i", 0.0862, 0, 0.3934], ["La", "4i", 0.3321, 0, 0.9233], ["Pt", "4i", 0.3689, 0, 0.3015]], "relaxed_in": "r²SCAN", "starting_structure": "a calculated one from the Alexandria database"}, "ground_state": {"method": "r²SCAN", "program": "our DFT code", "energy_above_hull_meV_per_atom": 42, "magnetic_order": "ferromagnetic", "kind_of_order_is_decided_in_this_method": false}, "notes_on_the_results": {"notes": ["Within 1.5 eV of the Fermi level the density of states, per eV and atom and averaged over about 0.1 eV, is highest (1.98) at +1.45 eV. Within 1.5 eV of the Fermi level it is lowest (0.50) at the lower end of that range.", "The remaining notes are on the crystal's structure and ground state.", "Another structure of this formula, one built by analogy with a form of Gd₂Pt, in space group Pnma, lies 26 meV per atom below the crystal."]}, "run_times": {"this_property": ["Our DFT code, r²SCAN single point with density of states (6 atoms, 10×10×10 k-mesh, 18×18×18 k-mesh for the density of states, spin-polarised): 5.0 min on 16 vCPUs (Intel Xeon)."]}}